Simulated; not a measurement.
{"fragment": "Mo(PF2)(PF3)", "formula": "MoP2F5", "face": "Mo(110)", "about": "Part of a network of reactions for the thermal atomic layer deposition of Mo on itself. The slab was cut from the crystal at rev-vdW-DF2's lattice (a = 3.149 Å), and is 6.7 Å thick, with its lowest 50% of atoms held. In rev-vdW-DF2's tests of this slab with Cl, CO and an adatom, a finer k-mesh than the energies' moved an energy of adsorption by up to 0.03 eV (1.5%), a wider cell (where the site was the same) by 0.02 eV (0.8%), and more held layers by 0.02 eV (0.9%), where the percentages are of those energies' mean size. ", "method": "Plane-wave PAW DFT. rev-vdW-DF2 made the structures and vibrations, from starts that learned potentials proposed, and r²SCAN+rVV10, optB88-vdW and RPBE are single points on those structures. optB88-vdW is close kin to rev-vdW-DF2, so their agreement shows little, and RPBE has no dispersion, so it binds large fragments too weakly. A star marks what is adsorbed. Each fragment is alone in its cell on a clean face, where a film that grows is crowded and rough. Energies are electronic, with no zero-point energy unless they say so. The slab is Mo64, with its lowest 32 atoms held, in a cell of 1.12 nm² by 22.5 Å, with a dipole correction. Its k-mesh is 2×2 shifted for structures and 3×3 for energies, which are extrapolated from a Gaussian smearing of 0.2 eV. Each energy had a search for lower electronic states. rev-vdW-DF2's also tested for a magnet, and the other methods have spin only where it found one. Free molecules and solids were relaxed in rev-vdW-DF2 too, in cells and meshes of their own, and each method has one cutoff for them and the slab. Atoms count as bonded within 1.22 times the sum of their covalent radii plus 0.1 Å, and hollows of different stacking aren't told apart. Wavenumbers are with the slab held still, so by the reduced mass the stretch of a bond to one of its atoms is too low, by up to about half where that atom is much the lighter.", "search": "The learned potential PET-MAD relaxed 112 starts, which were made by docking it at random sites. It then tried 96 changes to the lowest. Another learned potential relaxed 144 more starts. DFT relaxed 5 of the proposed structures.", "known_errors": ["Against 9 binding energies of H, O and small molecules on Ru, Rh and Ir, derived from measurements, the mean absolute error was 0.33 eV (29% of the mean size) in rev-vdW-DF2, 0.49 (43%) in r²SCAN+rVV10, 0.33 (29%) in optB88-vdW and 0.29 (25%) in RPBE. In rev-vdW-DF2, all of them were too strong. RPBE's error is mostly that of NH₃ and two alkanes, which it binds too weakly or not at all. In rev-vdW-DF2, 7 differences between them of over 0.2 eV (0.61 on average) were 25% off, and 100% had the right sign. So rev-vdW-DF2 missed our pass mark (0.2 eV and 25%, with differences under 50% off and 85% right in sign). Trends between faces are barely tested. No measured case had a halogen, a precursor or a large ligand, or was on Mo or a compound.", "In all 26 whole reactions that were checked against tabulated enthalpies (of metal halides, carbonyls and RuO₄), all four methods put the way from the gaseous precursor to the film too far uphill, by a mean 1.6 to 1.9 eV a molecule (47% to 57% of the mean size). Their spread doesn't show this error, and how it's shared among the steps is unknown.", "A random 75 early fragments were searched again, about three times as hard and from another seed. In rev-vdW-DF2 that found a state over 0.1 eV lower (3% of a mean formation energy) in 6 of them, by at most 0.8 eV. The larger ones among them had had about 50 to 65 starts on PET-MAD, where later ones have 112."], "first_starts_that_became_something_else_on_PET-MAD": {"Mo(PF)(PF3)* + F*": 18, "Mo(PF2)2* + F*": 11, "MoP(PF3)* + 2 F*": 9, "Mo(PF2)(PF)F* + F*": 7, "others": 46}, "formation_energy_eV": {"reaction": "Mo(solid) + 5 HF(g) + 2 PH3(g) → Mo(PF2)(PF3)* + 5.5 H2(g)", "rev-vdW-DF2": -4.82, "r²SCAN+rVV10": -5.41, "optB88-vdW": -5.05, "RPBE": -3.06, "range": "2.35 eV, 51% of their mean size (0.59 eV without RPBE)", "signs": "agree"}, "in_rev-vdW-DF2": {"bonded": "Mo to 4 Mo; P to 1 Mo; F to 1 Mo; P to 3 Mo", "bonds_to_the_slab_Å": {"Mo1–Mo(s)": [2.48, 2.49, 2.88, 2.96], "P3–Mo(s)": [2.28], "F6–Mo(s)": [2.3], "P7–Mo(s)": [2.36, 2.89, 2.94]}, "own_bonds_Å": {"Mo1–P3": 2.9, "F2–P3": 1.59, "P3–F4": 1.6, "Mo1–F5": 2.26, "P3–F5": 1.75, "Mo1–P7": 2.36, "F6–P7": 1.74, "P7–F8": 1.62}, "bader_charge_e": -0.99, "bader_charges_e": {"Mo1": 0.41, "F2": -0.8, "P3": 1.78, "F4": -0.81, "F5": -0.77, "F6": -0.78, "P7": 0.77, "F8": -0.79}, "work_function_eV": {"clean": 4.84, "with_it": 5.09}, "d_band_centre_of_the_bonded_atoms_when_clean_eV": -0.21, "largest_move_of_a_slab_atom_Å": 0.17, "wavenumbers_cm-1": "36 45 53 71 92 118 142 155 168 170 187 195 216 250 308 312 342 367 441 496 510 717 758 785", "poses_and_their_eV_above_it_on_the_structures_mesh": [["Mo to 4 Mo; P to 1 Mo; F to 1 Mo; P to 3 Mo", 0.0], ["Mo to 4 Mo; P to 1 Mo; F to 1 Mo; P to 3 Mo", 0.07]], "structure_Å": "Mo1 0.00 0.00 1.97; F2 -3.37 1.13 3.26; P3 -2.25 1.80 2.35; F4 -2.37 3.25 3.01; F5 -1.00 1.35 3.48; F6 0.09 -3.58 2.34; P7 1.02 -2.12 2.11; F8 1.91 -2.52 3.41; Mo(s) -0.91 -1.31 0.05; Mo(s) -1.83 1.29 0.16; Mo(s) 1.88 -1.28 0.08; Mo(s) 0.96 1.26 0.06; Mo(s) 0.00 -3.89 0.06"}, "doubts": ["Some of these results are doubtful; see the notes after them."], "notes_on_the_results": {"doubts": ["In DFT 2 of its 5 starts didn't stay whole, and the lowest of those became Mo(PF2)F* + PF2*, so this minimum may be a high and short-lived one, whose energy is no guide to how strongly the face binds it."]}, "run_times": ["a search for a fragment's poses with the learned potential PET-MAD (72 atoms): 1,099 s on 16 vCPUs (AMD EPYC).", "relaxations with a learned potential, and not DFT (72 atoms): 31 s on one shared H100.", "rev-vdW-DF2 relaxation of a slab, 6 runs (64 to 72 atoms): 29 to 257 s each on 16 vCPUs (AMD EPYC).", "rev-vdW-DF2 single point on a slab, with a search for lower electronic states, 3 runs (64 to 72 atoms): 19 to 336 s each on 16 vCPUs (AMD EPYC).", "r²SCAN+rVV10 single point on a slab, with a search for lower electronic states, 2 runs (64 to 72 atoms): 123 to 211 s each on 16 vCPUs (AMD EPYC).", "optB88-vdW single point on a slab, with a search for lower electronic states, 2 runs (64 to 72 atoms): 37 to 73 s each on 16 vCPUs (AMD EPYC).", "RPBE single point on a slab, with a search for lower electronic states, 2 runs (64 to 72 atoms): 32 to 58 s each on 16 vCPUs (AMD EPYC).", "rev-vdW-DF2 force constants of an adsorbate by finite differences in the DFT code, 2 runs (72 atoms): 380 to 522 s each on 16 vCPUs (AMD EPYC)."]}